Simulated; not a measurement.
{"formula": "YBi2F11", "space_group": "Ibam", "property": "band gap", "method": {"name": "HSE06, without phonons or spin–orbit coupling, but for the values that name the coupling", "program": "dft", "known_error": "In our tests HSE06 closed several narrow gaps, of up to 0.3 eV, and an optical one of 0.75 eV. A zero can also be false where the real crystal has a lower symmetry."}, "notes": ["The calculation keeps the crystal's symmetry, so it could miss a gap that needs orbitals or charges to order, or atoms to pair."], "caution": "The crystal's structure or ground state is in some doubt; see the notes after the results.", "structure": {"cell": {"a": 8.13, "b": 10.205, "c": 10.772}, "sites": [["Y", "4a", 0, 0, 0.25], ["Bi", "8j", 0.1444, 0.3187, 0], ["F", "4d", 0.5, 0, 0], ["F", "8j", 0.1326, 0.7156, 0], ["F", "16k", 0.0985, 0.1777, 0.1432], ["F", "16k", 0.2173, 0.0706, 0.365]], "relaxed_in": "r²SCAN", "starting_structure": "a calculated one from the Alexandria database"}, "values": {"band_gap_eV": 0.0, "band_gap_with_spin_orbit_eV": 0.0}, "ground_state": {"method": "r²SCAN", "program": "dft", "energy_above_hull_meV_per_atom": 58, "band_gap_eV": 0.0, "band_gap_with_spin_orbit_eV": 0.0, "magnetic_order": "none"}, "notes_on_the_results": {"notes": ["The valence and conduction bands overlap, by at least 0.11 eV.", "When HSE06 is made self-consistent with spin–orbit coupling, any gap is still under 0.05 eV.", "The remaining notes are on the crystal's structure and ground state.", "The ground state's bands, in r²SCAN, touch or overlap only slightly, and that functional can close a real gap."]}, "run_times": {"this_property": ["HSE06 single point with band energies (28 atoms, 45 k-points, bands at 6 k-points): 65 s on 16 vCPUs (AMD EPYC).", "HSE06+SOC single point with band energies (28 atoms, 45 k-points, bands at 2 k-points): 19 min on 8 vCPUs (AMD EPYC).", "Together these used 2.8 vCPU-hours."]}}